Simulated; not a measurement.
{"formula": "Rb2AgCdBr5", "space_group": "Cmc2_1", "property": "phonon spectrum", "method": {"name": "harmonic phonons by finite displacements in r²SCAN+rVV10", "program": "The DFT code for the forces and phonopy 4.13 for the interpolation, with our own scripts for the force constants and sums", "known_error": "In our tests of r²SCAN on insulators without moments, the highest optical frequency at Γ, without any longitudinal shift, was typically 1.3% from the measured one (91 crystals) and the entropy at 298 K 1.2% (62), with nine in ten within about 6 and 4%, but one soft polar mode was 30% too low."}, "notes": ["The force constants are from frozen waves at 6 distinct wavevectors, on a superlattice that is at least 8 Å across.", "The LO–TO splitting is from Born charges and ε∞ found by perturbation theory with r²SCAN.", "The sums over the modes are given whether or not the crystal survives to each temperature, and leave out anharmonicity and thermal expansion.", "An instability between the calculated wavevectors could be missed, as could a weak one to a uniform strain.", "The Debye temperature is that of a Debye spectrum with the same mean frequency, and can lie far from the usual one, which rests on the sound waves.", "The dispersion's lines are in the reciprocal axes of the conventional cell, and run from Γ up to the wave that doubles the primitive cell. A point with * is interpolated, which is least sure for the lowest branches, and can make a real mode imaginary. At ζ = 0 the longitudinal modes have their shift for that direction. On a superlattice under 10 Å across, a low mode with * can be off by half or more, as one was in our test of HfVGe.", "Wavevectors q are in the reciprocal axes of the conventional cell. After ≡ comes the shortest equivalent one.", "The remaining notes are on the crystal's structure and ground state.", "r²SCAN+rVV10 puts Cu's and Ag's filled d levels too high, so such a compound's gap is typically 1 to 2 eV too narrow, and can close."], "caution": "Some of these results are doubtful; see the notes after them.", "values": {"has_imaginary_modes": null, "highest_frequency_cm-1": 180, "optical_frequencies_at_gamma_cm-1": [22, 22, 27, 30, 32, 34, 38, 40, 40, 41, 42, 44, 50, 55, 56, 56, 62, 62, 70, 70, 73, 78, 79, 85, 90, 91, 92, 95, 100, 100, 101, 103, 104, 106, 106, 109, 112, 115, 119, 122, 124, 124, 132, 135, 139, 139, 140, 154, 154, 171, 179], "frequencies_at_zone_boundary_cm-1": {"q = (1, 0, 0) ≡ (0, 1, 0)": [10, 18, 19, 21, 22, 22, 31, 34, 35, 36, 37, 40, 42, 43, 44, 52, 57, 57, 58, 62, 65, 68, 72, 75, 77, 77, 80, 88, 90, 91, 93, 98, 98, 99, 103, 103, 106, 106, 109, 114, 118, 120, 125, 125, 127, 134, 138, 139, 139, 140, 160, 170, 172, 180], "q = (1, 0, 1/2) ≡ (0, 1, 1/2)": [15, 15, 20, 20, 26, 26, 30, 30, 35, 35, 39, 39, 42, 42, 51, 51, 57, 57, 60, 60, 66, 66, 67, 67, 81, 81, 85, 85, 89, 89, 93, 93, 98, 98, 104, 104, 108, 108, 112, 112, 119, 119, 124, 124, 132, 132, 138, 138, 139, 139, 162, 162, 178, 178], "q = (0, 0, 1/2)": [16, 16, 16, 16, 26, 26, 31, 31, 33, 33, 40, 40, 43, 43, 45, 45, 52, 52, 59, 59, 67, 67, 74, 74, 83, 83, 83, 83, 95, 95, 97, 97, 100, 100, 105, 105, 107, 107, 109, 109, 120, 120, 124, 124, 132, 132, 139, 139, 139, 139, 154, 154, 177, 177], "q = (1/2, 1/2, 0)": [22, 29, 31, 32, 34, 36, 36, 40, 46, 47, 50, 50, 52, 53, 56, 58, 58, 61, 68, 69, 71, 72, 76, 80, 81, 81, 85, 85, 87, 88, 94, 97, 100, 101, 103, 104, 107, 109, 116, 118, 121, 122, 130, 130, 132, 132, 136, 137, 144, 149, 153, 153, 176, 180], "q = (1/2, 1/2, 1/2)": [28, 28, 31, 31, 34, 34, 37, 37, 47, 47, 49, 49, 52, 52, 56, 56, 60, 60, 69, 69, 72, 72, 78, 78, 82, 82, 83, 83, 88, 88, 98, 98, 98, 98, 104, 104, 107, 107, 117, 117, 122, 122, 131, 131, 131, 131, 136, 136, 146, 146, 153, 153, 178, 178]}, "dispersion_cm-1": {"(ζ, 0, 0)": {"ζ = 0": [0, 0, 0, 22, 22, 27, 30, 32, 35, 38, 40, 40, 41, 42, 44, 50, 55, 56, 56, 62, 63, 70, 70, 78, 78, 80, 85, 90, 91, 92, 95, 100, 101, 103, 103, 104, 106, 109, 112, 115, 119, 122, 124, 124, 133, 134, 135, 139, 139, 150, 154, 154, 171, 179], "ζ = 1/2*": [22, 29, 31, 32, 32, 35, 39, 39, 46, 48, 49, 50, 52, 54, 56, 58, 58, 61, 68, 69, 71, 73, 73, 80, 81, 81, 85, 85, 87, 90, 95, 95, 99, 99, 104, 106, 108, 108, 116, 118, 121, 122, 129, 130, 132, 132, 136, 137, 144, 149, 153, 153, 176, 180], "ζ = 1": [10, 18, 19, 21, 22, 22, 31, 34, 35, 36, 37, 40, 42, 43, 44, 52, 57, 57, 58, 62, 65, 68, 72, 75, 77, 77, 80, 88, 90, 91, 93, 98, 98, 99, 103, 103, 106, 106, 109, 114, 118, 120, 125, 125, 127, 134, 138, 139, 139, 140, 160, 170, 172, 180]}, "(0, ζ, 0)": {"ζ = 0": [0, 0, 0, 22, 22, 27, 30, 32, 37, 38, 40, 40, 41, 42, 44, 50, 55, 56, 58, 62, 62, 70, 70, 73, 78, 79, 85, 90, 91, 92, 96, 100, 100, 101, 103, 104, 106, 109, 109, 112, 115, 119, 122, 124, 133, 134, 135, 139, 139, 140, 154, 171, 172, 179], "ζ = 1/2*": [10, 12, 15, 19, 22, 26, 30, 30, 37, 37, 39, 40, 41, 42, 47, 52, 56, 57, 59, 60, 64, 66, 71, 75, 77, 78, 86, 88, 89, 91, 96, 98, 100, 101, 102, 103, 106, 108, 109, 115, 115, 119, 123, 125, 130, 134, 137, 139, 139, 140, 157, 170, 172, 180], "ζ = 1": [10, 18, 19, 21, 22, 22, 31, 34, 35, 36, 37, 40, 42, 43, 44, 52, 57, 57, 58, 62, 65, 68, 72, 75, 77, 77, 80, 88, 90, 91, 93, 98, 98, 99, 103, 103, 106, 106, 109, 114, 118, 120, 125, 125, 127, 134, 138, 139, 139, 140, 160, 170, 172, 180]}, "(0, 0, ζ)": {"ζ = 0": [0, 0, 0, 22, 25, 28, 30, 32, 35, 38, 40, 41, 41, 42, 44, 50, 55, 56, 59, 62, 62, 70, 70, 73, 78, 79, 85, 91, 91, 94, 95, 100, 100, 102, 104, 106, 106, 107, 109, 112, 119, 119, 124, 124, 133, 133, 139, 139, 139, 140, 154, 154, 176, 179], "ζ = 1/4*": [8, 9, 14, 20, 22, 28, 31, 31, 35, 37, 39, 40, 43, 43, 44, 47, 55, 55, 56, 61, 64, 71, 72, 72, 80, 81, 84, 87, 92, 95, 96, 100, 100, 100, 104, 106, 106, 108, 108, 111, 120, 120, 124, 124, 132, 132, 139, 139, 139, 140, 154, 154, 176, 178], "ζ = 1/2": [16, 16, 16, 16, 26, 26, 31, 31, 33, 33, 40, 40, 43, 43, 45, 45, 52, 52, 59, 59, 67, 67, 74, 74, 83, 83, 83, 83, 95, 95, 97, 97, 100, 100, 105, 105, 107, 107, 109, 109, 120, 120, 124, 124, 132, 132, 139, 139, 139, 139, 154, 154, 177, 177]}}, "density_of_states": {"bin_width_cm-1": 10, "percent_of_modes": [0, 2, 6, 9, 8, 8, 5, 7, 9, 7, 8, 6, 7, 6, 3, 3, 1, 4, 0]}, "mean_frequency_cm-1": 87, "mean_frequency_by_element_cm-1": {"Rb": 75, "Ag": 68, "Cd": 87, "Br": 95}, "debye_temperature_of_the_mean_frequency_K": 166, "widest_gap_cm-1": 0, "zero_point_energy_meV_per_atom": 16.1, "vibrational_free_energy_meV_per_atom": {"50 K": 14, "100 K": 4, "200 K": -31, "298 K": -78, "600 K": -267, "1000 K": -577}, "vibrational_entropy_J_per_K_mol_atoms": {"50 K": 12.0, "100 K": 25.0, "200 K": 40.9, "298 K": 50.6, "600 K": 67.9, "1000 K": 80.6}, "isochoric_heat_capacity_J_per_K_mol_atoms": {"50 K": 15.3, "100 K": 21.5, "200 K": 24.0, "298 K": 24.5, "600 K": 24.8, "1000 K": 24.9}, "isochoric_specific_heat_at_298_K_J_per_g_K": 0.279, "mean_on_site_force_constant_N_per_m": {"Rb": 33, "Ag": 50, "Cd": 63, "Br": 50}, "rms_displacement_along_one_axis_at_298_K_Å": null, "rms_displacement_along_one_axis_at_0_K_Å": null, "rms_displacement_by_axis_at_298_K_Å": null}, "structure": {"cell": {"a": 4.322, "b": 19.225, "c": 13.732}, "sites": [["Rb", "4a", 0, 0.1123, 0], ["Rb", "4a", 0, 0.1338, 0.3815], ["Ag", "4a", 0, 0.4578, 0.2496], ["Cd", "4a", 0, 0.2088, 0.6749], ["Br", "4a", 0, 0.0662, 0.6422], ["Br", "4a", 0, 0.2855, 0.04], ["Br", "4a", 0, 0.3073, 0.3128], ["Br", "4a", 0, 0.3487, 0.6892], ["Br", "4a", 0, 0.493, 0.9235]], "relaxed_in": "r²SCAN+rVV10", "starting_structure": "a calculated one from the Alexandria database"}, "ground_state": {"method": "r²SCAN+rVV10", "program": "dft", "energy_above_hull_meV_per_atom": 22, "magnetic_order": "none"}, "notes_on_the_results": {"notes": ["The optical frequencies at Γ are without the shift of the longitudinal modes, which takes none above the highest.", "The zone's boundary is listed only where a wave doubles the cell. The softest mode there has 43% of its kinetic energy on Br, 29% on Rb, 14% on Cd and 13% on Ag.", "The spectrum has no gap wider than 6 cm⁻¹.", "A mode at Γ or on the zone's boundary is too soft, beside the calculation's noise, to be sure of its frequency or that it's real, so the displacements are unsettled and may be far off, and the sums at 50 to 200 K are less sure than the rest."]}, "run_times": {"this_property": ["r²SCAN+rVV10 single point, 145 runs: from 9 s (18 atoms, 64 k-points) to 90 s (36 atoms, 32 k-points) on 16 vCPUs, summing to 79 min.", "r²SCAN DFPT permittivity and Born charges with their ground state (18 atoms, 40 k-points, further k-points of its own for the field's response): 70 s on 16 vCPUs (Intel Xeon).", "phonopy, phonon spectrum and thermal properties from given force constants (18 atoms): 4 s on 4 vCPUs (AMD EPYC).", "phonopy, phonon density of states from given force constants (18 atoms): 3 s on 4 vCPUs (AMD EPYC).", "phonopy, phonon dispersion from given force constants (18 atoms): 2 s on 4 vCPUs (AMD EPYC).", "Together these used 21 vCPU-hours."]}}